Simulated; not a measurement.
{"formula": "HfWMn", "space_group": "Imma", "property": "altermagnetism and spin splitting", "method": {"name": "r²SCAN", "program": "dft", "known_error": "Its classing of a given order agreed with a second analysis for all 137 antiferromagnets in our tests, so it is as sure as the calculated order and structure."}, "notes": ["In the calculated order, spins are parallel out to 2.61 Å, and opposed in all of the Mn–Mn pairs at 4.48 Å and in 4/5 at 5.18 Å. The real crystal's pattern can be another.", "The values leave out spin–orbit coupling.", "The remaining notes are on the crystal's structure and ground state.", "r²SCAN can give a metal moments that are too large, or that the real one lacks, and can choose the wrong order."], "structure": {"cell": {"a": 5.226, "b": 5.178, "c": 7.305}, "sites": [["Hf", "4e", 0, 0.25, 0.624], ["W", "4a", 0, 0, 0], ["Mn", "4c", 0.25, 0.25, 0.25]], "relaxed_in": "r²SCAN", "starting_structure": "a calculated one from the Alexandria database"}, "values": {"is_altermagnet": false, "largest_spin_moment_within_a_sphere_μB": 2.25, "best_other_order_less_best_altermagnet_meV_per_magnetic_atom": -223}, "ground_state": {"method": "r²SCAN", "program": "dft", "energy_above_hull_meV_per_atom": 64, "magnetic_order": "antiferromagnetic"}, "notes_on_the_results": {"notes": ["It isn't an altermagnet, since a translation takes one spin's atoms to the other's, which makes the two spins' bands the same at every k-point. Of the orders that were searched, the best altermagnet lies 223 meV per Mn higher. That compares the best order of each sort on the structure and k-points of the search's rougher runs, and so leaves out what each gains by relaxing."]}}